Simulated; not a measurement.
{"formula": "Ni5GaAl2", "space_group": "I4/mmm", "property": "relaxed structure and formation energy", "method": {"name": "r²SCAN", "program": "dft", "known_error": "On alloys and other crystals with few anions or none in our tests, it missed measured formation enthalpies by 0.05 eV per atom and volumes by 1.5% on average. Its competing phases and elements may have used any of our builds. Put on one zero, their energies agreed within 0.13 meV per atom in nine of ten, but about one magnetic run in fifty ended in another state."}, "notes": ["A learned potential took the relaxation's first steps, and DFT finished it. No distortion of lower symmetry was looked for, except any that an order of spins or orbitals brings, so the crystal may be unstable against one.", "The hull is built from a list of measured and predicted phases of these elements, in the same method. Most of those were relaxed by a learned potential and then loosely by DFT, which in a few left the potential's cell as it was.", "In our tests the cohesive energies of 22 transition metals missed by 0.4 eV per atom on average, and a compound carries its elements' errors in proportion.", "The states at the Fermi level are averaged over about 0.1 eV.", "A label such as Ni1 counts that element's sites, in the structure's order.", "The formation energy is relative to ferromagnetic fcc Ni, α-Ga and fcc Al."], "values": {"formation_energy_eV_per_atom": -0.449, "energy_above_hull_meV_per_atom": 53, "cohesive_energy_eV_per_atom": 4.61, "band_gap_eV": 0.0, "states_at_fermi_level_per_eV_per_atom": 0.6, "unenhanced_sommerfeld_coefficient_mJ_per_K2_per_mol_of_atoms": 1.42, "density_g_per_cm3": 7.6, "volume_Å3_per_atom": 11.4, "magnetic_order": "none", "dimensions_of_bonding": 3, "is_polar": false, "nearest_neighbours_Å": {"Ni–Al": 2.42, "Ni–Ga": 2.46, "Ni–Ni": 2.46}, "neighbours": {"Ni1": "8 Ni at 2.46 Å, 2 Al at 2.73 Å and 4 Ga at 2.85 Å", "Ni2": "4 Al (2 at 2.42 and 2 at 2.49 Å), 8 Ni (2 at 2.46, 2 at 2.80 and 4 at 2.85 Å) and 2 Ga at 2.46 Å", "Ga": "12 Ni (8 at 2.46 and 4 at 2.85 Å) and 2 Al at 2.86 Å", "Al": "9 Ni (4 at 2.42, 4 at 2.49 and 1 at 2.73 Å), 4 Al at 2.86 Å and 1 Ga at 2.86 Å"}, "lowest_mixture_of_other_formulas": [{"formula": "Ni10Ga3Al3", "space_group": "Pm", "share_of_atoms": 0.667, "formation_energy_eV_per_atom": -0.466, "structure_is_from": "the Materials Project"}, {"formula": "Ni5Al3", "space_group": "Cmmm", "share_of_atoms": 0.333, "formation_energy_eV_per_atom": -0.559, "structure_is_from": "the Materials Project"}], "energy_above_that_mixture_meV_per_atom": 47}, "structure": {"cell": {"a": 4.036, "c": 11.193}, "sites": [["Ni", "2a", 0, 0, 0], ["Ni", "8g", 0, 0.5, 0.1249], ["Ga", "2b", 0, 0, 0.5], ["Al", "4e", 0, 0, 0.2442]], "relaxed_in": "r²SCAN", "before_relaxation": {"source": "a calculated one from the Alexandria database", "space_group": "I4/mmm", "cell": {"a": 4.117, "c": 11.134}, "sites": [["Ni", "2a", 0, 0, 0], ["Ni", "8g", 0, 0.5, 0.1254], ["Ga", "2b", 0, 0, 0.5], ["Al", "4e", 0, 0, 0.2435]]}}, "notes_on_the_results": {"notes": ["The crystal lies 53 meV per atom above another structure of this formula, one from OQMD in space group Cmmm. That structure has a formation energy of −0.502 eV per atom and 11.4 Å³ per atom, and is listed with 8 atoms in its primitive cell. On its own mesh of k-points, that structure's gap is zero in r²SCAN.", "No lower state came from starting with parallel or opposed spins."]}, "run_times": {"relaxation_and_ground_state": ["The learned potential PET-OMat, first guess at the structure, which DFT may not use (8 atoms): 8 s on 4 vCPUs (AMD EPYC).", "r²SCAN single point, 9 runs: from 6 s (8 atoms, 392 k-points, light settings) to 24 s (16 atoms, 196 k-points, spin-polarised, light settings) on 4 vCPUs (Intel Xeon), summing to 97 s.", "r²SCAN single point, 2 runs (16 atoms, spin-polarised, light settings): 8 s (200 k-points) and 23 s (288 k-points) on 16 vCPUs (Intel Xeon).", "r²SCAN relaxation (8 atoms, 400 k-points, 7 steps): 19 s on 4 vCPUs (Intel Xeon).", "r²SCAN single point with band energies (8 atoms, 512 k-points, bands at 210 k-points): 16 s on 4 vCPUs (Intel Xeon).", "Together these used 18 vCPU-minutes."]}}